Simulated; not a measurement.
{"formula": "Ba2AuAl2", "space_group": "C2/c", "property": "relaxed structure and formation energy", "method": {"name": "r²SCAN", "program": "our DFT code", "known_error": "On alloys and other crystals with few anions or none in our tests, it missed measured formation enthalpies by 0.05 eV per atom and volumes by 1.5% on average. Its competing phases and elements may have used any of our builds. Put on one zero, their energies agreed within 0.13 meV per atom in nine of ten, but about one magnetic run in fifty ended in another state."}, "notes": ["DFT took every step of the relaxation. No distortion of lower symmetry was looked for, except any that an order of spins or orbitals brings, so the crystal may be unstable against one.", "The values with spin–orbit coupling rest on a further run, with no atom moved. All the others leave it out. In our tests on six compounds, our DFT code and VASP differed by 0.01 eV per atom on average in the coupling's effect on the formation energy.", "The hull is built from a list of measured and predicted phases of these elements, in the same method. Most of those were relaxed by a learned potential and then loosely by DFT, which in a few left the potential's cell as it was.", "In our tests the cohesive energies of 22 transition metals missed by 0.4 eV per atom on average, and a compound carries its elements' errors in proportion.", "The states at the Fermi level are averaged over about 0.1 eV.", "The formation energy is relative to bcc Ba, fcc Au and fcc Al.", "Our list of phases has no other structure of this formula, so none was compared."], "caution": "Some of these results are doubtful; see the notes after them.", "structure": {"cell": {"a": 11.666, "b": 7.608, "c": 7.638, "beta": 114.05}, "sites": [["Ba", "8f", 0.1898, 0.0076, 0.4727], ["Au", "4e", 0, 0.6502, 0.25], ["Al", "8f", 0.0444, 0.3494, 0.1092]], "relaxed_in": "r²SCAN", "before_relaxation": {"source": "a calculated one from the Alexandria database", "space_group": "C2/c", "cell": {"a": 11.577, "b": 7.62, "c": 7.683, "beta": 112.87}, "sites": [["Ba", "8f", 0.1876, 0.0127, 0.4771], ["Au", "4e", 0, 0.6549, 0.25], ["Al", "8f", 0.0473, 0.3508, 0.1111]]}}, "values": {"formation_energy_eV_per_atom": -0.429, "energy_above_hull_meV_per_atom": 100, "cohesive_energy_eV_per_atom": 3.36, "band_gap_eV": 0.0, "states_at_fermi_level_per_eV_per_atom": 0.59, "unenhanced_sommerfeld_coefficient_mJ_per_K2_per_mol_of_atoms": 1.4, "density_g_per_cm3": 5.64, "volume_Å3_per_atom": 30.95, "magnetic_order": "none", "formation_energy_with_spin_orbit_eV_per_atom": -0.441, "band_gap_with_spin_orbit_eV": 0.0, "states_at_fermi_level_with_spin_orbit_per_eV_per_atom": 0.58, "dimensions_of_bonding": 3, "is_polar": false, "nearest_neighbours_Å": {"Au–Al": 2.58, "Ba–Au": 3.48}, "neighbours": {"Ba": "2 Au at 3.48 and 3.57 Å, 6 Al at 3.58 to 3.98 Å and 5 Ba at 3.82 to 4.35 Å", "Au": "4 Al (2 at 2.58 and 2 at 2.67 Å) and 4 Ba (2 at 3.48 and 2 at 3.57 Å)", "Al": "2 Au at 2.58 and 2.67 Å, 2 Al at 2.74 and 2.77 Å and 6 Ba at 3.58 to 3.98 Å"}, "lowest_mixture_of_other_formulas": [{"formula": "BaAuAl", "space_group": "P2_13", "share_of_atoms": 0.557, "formation_energy_eV_per_atom": -0.702, "structure_is_from": "OQMD"}, {"formula": "Ba4Al5", "space_group": "P6_3/mmc", "share_of_atoms": 0.386, "formation_energy_eV_per_atom": -0.292, "structure_is_from": "the Materials Project"}, {"formula": "Ba3Au", "space_group": "P6_322", "share_of_atoms": 0.057, "formation_energy_eV_per_atom": -0.436, "structure_is_from": "our own calculations"}], "energy_above_that_mixture_meV_per_atom": 100, "lower_form_from_a_second_start": {"space_group": "C2/c", "cell": {"a": 12.14, "b": 7.781, "c": 7.757, "beta": 121.18}, "sites": [["Ba", "8f", 0.1871, -0.0226, 0.4039], ["Au", "4e", 0, 0.599, 0.25], ["Al", "8f", 0.0155, 0.3197, 0.0804]]}}, "notes_on_the_results": {"notes": ["Started from a learned potential's guess instead, DFT relaxes the crystal into another form, with space group C2/c and 31.34 Å³ per atom, which is 4 meV per atom lower.", "Neighbours in that form: Ba has 2 Au at 3.38 and 3.53 Å, 7 Al at 3.51 to 4.07 Å and 4 Ba (1 at 3.84 and 3 at 3.89 Å). Au has 4 Al (2 at 2.55 and 2 at 2.60 Å) and 4 Ba (2 at 3.38 and 2 at 3.53 Å). Al has 2 Au at 2.55 and 2.60 Å, 2 Al at 2.84 and 3.01 Å and 7 Ba at 3.51 to 4.07 Å.", "The other values and the later notes are of the crystal, and not of that form.", "No lower state came from starting with parallel or opposed spins."]}, "run_times": {"relaxation_and_ground_state": ["The learned potential PET-MAD, first guess at the structure, which DFT may not use (10 atoms): 12 s on 4 vCPUs (AMD EPYC).", "Our DFT code, r²SCAN single point, 6 runs (10 atoms): from 12 s (100 k-points, light settings) to 32 s (120 k-points, light settings) on 4 vCPUs (Intel Xeon), summing to 1.9 min.", "Our DFT code, r²SCAN single point, 16 runs: from 6 s (10 atoms, 100 k-points, spin-polarised, light settings) to 36 s (20 atoms, 60 k-points, spin-polarised, light settings) on 16 vCPUs, summing to 5.0 min.", "Our DFT code, r²SCAN relaxation, 3 runs (10 atoms): from 6 s (48 k-points, 4 steps) to 20 s (120 k-points, 6 steps) on 16 vCPUs, summing to 40 s.", "Our DFT code, r²SCAN single point with band energies (10 atoms, 144 k-points, bands at 207 k-points): 42 s on 16 vCPUs (Intel Xeon).", "Our DFT code, r²SCAN single point with density of states (10 atoms, 60 k-points, 480-point k-mesh for the density of states): 10 s on 16 vCPUs (AMD EPYC).", "Our DFT code, r²SCAN+SOC single point with density of states (10 atoms, 60 k-points, 480-point k-mesh for the density of states): 19 s on 16 vCPUs (AMD EPYC).", "Together these used 2.0 vCPU-hours."]}}